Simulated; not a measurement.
{"formula": "LiYb(CO3)2", "space_group": "C2/c", "property": "effective masses", "method": {"name": "r²SCAN without spin–orbit coupling or phonons, as the bare bands' conductivity masses, averaged over each edge's carriers at 300 K", "program": "The DFT code and BoltzTraP2 26.3.1"}, "notes": ["A carrier's mass is the harmonic mean over directions.", "The distance to the next band is the least at one k-point, among the states within 0.1 eV of the edge.", "Spin–orbit coupling on its heavy atoms can change the masses markedly.", "The moments are held in their order, which a real crystal may have lost at 300 K. Another order, even of nearly the same energy, can halve or double a heavy mass.", "Values are capped at 50 mₑ. A heavier mass is only rough, and the interpolation's noise can make it far too light.", "Coordinates of k are in the reciprocal axes of the conventional cell.", "The remaining notes are on the crystal's structure and ground state.", "r²SCAN binds trivalent Yb too weakly, by about 0.6 eV for each Yb atom beyond its usual error, and divalent YbCl₂ by 0.4, in our tests against measurement. It also puts Yb's filled 4f levels too high, which narrows the gap of a compound of divalent Yb or closes it.", "Beside the open 4f shell of trivalent Ce, Eu or Yb, the gap in r²SCAN usually opens at the 4f levels, and was 4 to 8 times too narrow in our tests on five oxides.", "r²SCAN can choose the wrong magnetic order, or give one to a crystal that really has none."], "caution": "Some of these results are doubtful; see the notes after them.", "values": {"electron_mass_mₑ": "over 50", "electron_masses_by_direction_mₑ": {"at 5° from a": "over 50", "at 5° from the normal to the ab plane": "over 50", "along b": "over 50"}, "electron_density_of_states_mass_mₑ": 32, "effective_density_of_conduction_states_at_300_K_per_cm3": 4.6e+21, "conduction_bottom_at": "zone-boundary point k = (0, 0, 0.5)", "distance_to_the_next_conduction_band_of_its_spin_eV": "over 5", "hole_mass_mₑ": 3.8, "hole_masses_by_direction_mₑ": {"at 7° from a": 2.5, "along b": 4.3, "at 7° from the normal to the ab plane": 6.1}, "hole_density_of_states_mass_mₑ": 3.6, "effective_density_of_valence_states_at_300_K_per_cm3": 1.7e+20, "valence_top_at": "zone-boundary point k = (1, 0, 0)", "distance_to_the_next_valence_band_of_its_spin_eV": 0.15}, "structure": {"cell": {"a": 9.585, "b": 7.551, "c": 6.675, "beta": 123.56}, "sites": [["Li", "4e", 0, 0.2484, 0.25], ["Yb", "4e", 0, 0.8089, 0.25], ["C", "8f", 0.2285, 0.4504, 0.6303], ["O", "8f", 0.1177, 0.3312, 0.5638], ["O", "8f", 0.1183, 0.0729, 0.1899], ["O", "8f", 0.1994, 0.4025, 0.0198]], "relaxed_in": "r²SCAN", "starting_structure": "a guess, made by putting other elements into another crystal's structure, and relaxing or resizing it with learned potentials"}, "ground_state": {"method": "r²SCAN", "program": "dft", "energy_above_hull_meV_per_atom": 0, "magnetic_order": "antiferromagnetic"}, "notes_on_the_results": {"notes": ["Electrons, whose edge lies at the zone-boundary point k = (0, 0, 0.5): 69 mₑ at 5° from a, 130 at 5° from the normal to the ab plane and 320 along b, with a harmonic mean of 120. Their density-of-states mass, with all bands and valleys, is 32.3 mₑ. At the edge's own wavevector, the next band of its spin lies 5.65 eV higher. Among the states within 0.1 eV of the edge, that vertical distance falls to about 5.13 eV.", "The gap of these bands, 0.64 eV, is well under HSE06's, 3.68, so their edges may be other states than the real ones, or have other shapes."], "on_the_method": {"known_error": "We have no test on magnets or on bands as narrow as its electrons' and holes', whose masses depend strongly on the functional, and whose real carriers often hop as small polarons."}}, "run_times": {"this_property": ["r²SCAN single point with band energies, 4 runs (20 atoms, 192 k-points, spin-polarised): from 35 s (bands at 187 k-points) to 1.7 min (bands at 320 k-points) on 16 vCPUs, summing to 4.5 min.", "BoltzTraP2, band interpolation and Boltzmann transport (20 atoms, 12 bands, 235 irreducible k-points): 7 s on 4 vCPUs (AMD EPYC).", "Together these used 72 vCPU-minutes."]}}